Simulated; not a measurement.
{"formula": "TaPd3Pt4", "space_group": "I4/mmm", "property": "orbital make-up of the electronic states", "method": {"name": "r²SCAN, with Löwdin's projections of the states", "program": "our DFT code", "known_error": "In our tests on 61 crystals, our DFT code and VASP agreed within 0.05 eV on a centre and 1 point on a share nine times in ten, but another choice of orbitals often changes a share by 10 to 60% of itself, and typically moves a centre by 0.1 eV, or by 0.3 for an early metal's d and 0.7 for a metal's p."}, "notes": ["Our DFT code projects the states on free atoms' orbitals, made orthogonal by Löwdin's method, and our own script averages over energy, so counts and shares are approximate.", "A shell's centre is the mean energy of the middle 80% of its filled states, over all its element's atoms, and its marks are the means around their 10% and 90% points. Its count includes its share of the bonds, so a formally empty shell has one too.", "Energies are from the Fermi level, and states are counted down to −12 eV, or −17 for Ta 5d. A shell may have gaps between its marks, so its centre is a mean and needn't be a level. Weight in a distant band can pull a mark far out, and the centre too.", "Densities of states are of both spins, and are converged to about 5%, except beside narrow peaks and in dips. Those at the Fermi level are averaged over about 0.1 eV, so beside a steep edge they take in its tail.", "The rest of the states lies in shells that aren't named, such as most elements' outer s, or in no orbital, as between the atoms. Most metals' empty p shells aren't projected on, so their neighbours' counts and shares take in part of that weight.", "These states are calculated without spin–orbit coupling, which would split Pt 5d and Ta 5d."], "values": {"filled_shells": {"Ta 5d": {"electrons_per_atom": 3.7, "centre_eV": -4.04, "lower_mark_eV": -6.4, "upper_mark_eV": -1.3}, "Pd 4d": {"electrons_per_atom": 9.3, "centre_eV": -2.91, "lower_mark_eV": -5.5, "upper_mark_eV": -0.7}, "Pt 5d": {"electrons_per_atom": 8.9, "centre_eV": -3.52, "lower_mark_eV": -5.8, "upper_mark_eV": -0.9}}, "states_at_the_fermi_level_per_eV_per_atom": 0.61, "mean_states_per_eV_per_atom_in_ranges_from_the_fermi_level": {"−1.5 to 0 eV": 1.12, "−0.3 to 0 eV": 0.98, "0 to 0.3 eV": 0.49, "0 to 1.5 eV": 0.52}, "shares_at_the_fermi_level_percent": {"Pd 4d": 41, "Pt 5d": 40, "Ta 5d": 7, "the rest": 12}, "states_at_the_fermi_level_per_eV_per_atom_of_its_element": {"Ta 5d": 0.36, "Pd 4d": 0.66, "Pt 5d": 0.49}}, "structure": {"cell": {"a": 3.951, "c": 15.697}, "sites": [["Ta", "2a", 0, 0, 0], ["Pd", "2b", 0, 0, 0.5], ["Pd", "4e", 0, 0, 0.2525], ["Pt", "8g", 0, 0.5, 0.1209]], "relaxed_in": "r²SCAN", "starting_structure": "a calculated one from the Alexandria database"}, "ground_state": {"method": "r²SCAN", "program": "our DFT code", "energy_above_hull_meV_per_atom": 3, "magnetic_order": "none"}, "notes_on_the_results": {"notes": ["Within 1.5 eV of the Fermi level the density of states, per eV and atom and averaged over about 0.1 eV, is highest (1.46) at −1.45 eV. Within 1.5 eV of the Fermi level it is lowest (0.43) at +0.30 eV."]}, "run_times": {"this_property": ["Our DFT code, r²SCAN single point with density of states (8 atoms, 9×9×9 k-mesh, 17×17×17 k-mesh for the density of states): 25 s on 16 vCPUs (AMD EPYC)."]}}